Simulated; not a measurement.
{"formula": "Sr3Ga2P4", "space_group": "C2/c", "property": "point defect", "of": {"defect": "Sr on Ga's site"}, "method": {"name": "r²SCAN supercell at one k-point, searched from several starting structures in PBEsol, corrected for its size, and set against HSE06's band edges", "program": "VASP 6.6.1, with our DFT code for the band edges and the permittivity, and pydefect 0.10.1 for the correction", "known_error": "This sort of defect wasn't checked systematically, but donors' levels deeper than 0.1 eV were 0.4 eV from measured ones on average, and anion vacancies' 0.6 eV; formation energies were 0.5 eV off for Schottky and Frenkel pairs, nearly all in halides, and a like calculation of neutral oxygen vacancies was 0.8 eV off."}, "notes": ["Charges from +1 to −1 were calculated, in a supercell of 54 atoms whose images lie 10.2 Å apart. There, at one mean-value k-point, away from Γ, VASP relaxed nine defect structures with PBEsol, and then, with r²SCAN, the best at each charge that the defect held. A relaxation stops, often at its first step in the second functional, once it is predicted to gain under 4 meV more in the first or 8 meV in the second, and that gain is counted. One that runs out of steps may have up to 50 meV left. The size correction (after Kumagai and Oba) uses a static permittivity of 14.8 to 18.5 by axis.", "This Sr has no valence electron left to give once the defect's charge is −1, so at +1 the further holes are on the host's atoms. Only the nearest neighbours are listed, so longer bonds may be left out.", "The remaining notes are on the crystal's structure and ground state.", "The gap in r²SCAN is typically 20 to 30% too narrow, by our tests."], "caution": "Some of these results are doubtful; see the notes after them.", "values": {"host_band_gap_eV": 1.77, "stable_charges": [1, -1], "transition_levels": [{"charges": "+1/-1", "above_valence_band_eV": 0.47, "below_conduction_band_eV": 1.3}], "formation_energy_with_fermi_level_at_valence_band_top_eV": {"+1": 1.81, "-1": 2.76}, "formation_energy_with_fermi_level_in_mid_gap_eV": 1.87, "growth_for_these_energies": {"favours_the_defect": "most", "chemical_potentials_from_elements_at_0_K_eV": {"Sr": -2.08, "Ga": -0.72}, "in_equilibrium_with": ["solid Sr₃GaP₃", "solid Sr₃P₄ from the Materials Project"]}, "opposite_growth": {"chemical_potentials_from_elements_at_0_K_eV": {"Sr": -1.91, "Ga": -0.23}, "in_equilibrium_with": ["solid GaP from the Materials Project", "solid SrGa₂P₂ (structure by analogy)"], "adds_to_formation_energy_eV": 0.33}}, "structure": {"cell": {"a": 13.201, "b": 10.219, "c": 6.661, "beta": 90.41}, "sites": [["Sr", "4e", 0, 0.1003, 0.25], ["Sr", "8f", 0.1235, 0.3712, 0.5393], ["Ga", "8f", 0.2037, 0.1205, 0.9174], ["P", "8f", 0.1194, 0.3231, 0.0224], ["P", "8f", 0.1581, 0.0817, 0.5757]], "relaxed_in": "r²SCAN", "starting_structure": "a calculated one from the Materials Project"}, "ground_state": {"method": "r²SCAN", "program": "our DFT code", "energy_above_hull_meV_per_atom": 0, "magnetic_order": "none"}, "notes_on_the_results": {"notes": ["Aligned by the mean electrostatic potential, HSE06's valence-band top lies 0.24 eV below r²SCAN's, and its conduction-band bottom 0.11 eV above r²SCAN's, whose gap is 1.42 eV with the supercell's settings. Unless it is said below, a deep level stays put while those edges move, so its depth changes by that edge's shift.", "The level (+1/−1) takes more than one electron at once (negative U), and there the charge 0 lies 0.26 eV higher with its hole self-trapped (and its self-interaction taken out).", "At a charge of −1, it has 4 P at 2.78 to 2.81 Å and 1 Ga at 3.05 Å, where Ga had 4 P at 2.38 to 2.45 Å and 1 Ga at 3.11 Å. At a charge of +1, it has 4 P at 2.83 to 2.93 Å and 1 Ga at 3.17 Å, where Ga had 4 P at 2.38 to 2.45 Å and 1 Ga at 3.11 Å, and lies 0.6 Å off the site, and one P atom has moved 1.0 Å away from the defect's site, and two P have formed a bond of 2.26 Å.", "The following capture's numbers are only for information, and aren't settled, since one of its two states is never stable. At a charge of 0 the defect can capture an electron from the conduction-band bottom, which frees 1.56 eV. The atoms then move, by 4.6 amu^½ Å in mass-weighted distance, and give 0.57 eV to phonons, so the emission peaks at 0.99 eV. Of that relaxation, 0.10 eV is the correction for the cell's size, mostly for the ions' polarisation beyond it. The motion and its forces are only those within the cell. By the forces that set off that motion, the phonons' mean energy is 24 meV, and so the Huang–Rhys factor is 24. That makes the band 0.27 eV wide at half its height in the cold, and 0.42 eV at 300 K. The two states' parabolas cross 0.44 eV up, which is the classical barrier to capture without light. Any error in HSE06's gap passes into these energies. This capture is at the level (0/−1), 0.22 eV above the valence-band top and 1.56 eV below the conduction-band bottom. That isn't among the levels above, since the state at a charge of 0 misses being stable by 0.26 eV where it comes nearest. In that state the hole traps itself. It is shared by two P, which close from 3.58 to 3.15 Å and hold 34% and 27% of its orbital.", "With the Fermi level at the valence-band top, the formation energy is 2.54 eV at a charge of 0. By these runs that charge is never stable.", "The remaining notes are on the crystal's structure and ground state.", "Learned potentials relaxed some other structures of this formula and put them higher, and DFT didn't calculate them, so one may still be lower."]}, "run_times": {"this_property": ["Our DFT code, r²SCAN single point (18 atoms, 24 k-points): 11 s on 4 vCPUs (AMD EPYC).", "Our DFT code, HSE06 single point with band energies (18 atoms, 36 k-points, bands at 4 k-points): 2.8 min on 32 vCPUs (AMD EPYC).", "Our DFT code, r²SCAN single point with band energies (18 atoms, 50 k-points, bands at 4 k-points): 15 s on 4 vCPUs (AMD EPYC).", "Our DFT code, r²SCAN DFPT Γ-point phonons, permittivity and Born charges with their ground state (18 atoms, 32 k-points, further k-points of its own for the field's response): 2.4 min on 16 vCPUs (AMD EPYC).", "pydefect, finite-size charge corrections, 13 runs: 2 to 4 s each on 4 vCPUs (AMD EPYC), summing to 37 s.", "Its runs, timed or not, include those on the perfect crystal, and any on an element, but not those behind its hull of competing phases."]}}